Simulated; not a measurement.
{"series": "HfCl2* → HfCl* + Cl*, on the clean faces of conductors", "what_changes": "the face", "about": "These values are gathered from the members' own records, and the series may have further members that aren't given here. A pair of members is compared in the methods that have both. The methods disagree on it if two put it in opposite orders, each by more than any stated margin, and it's otherwise too close to tell if one is within that margin. Signs are counted likewise. A percentage is null where the mean size is within the margin. Agreement between methods doesn't show that they're right.", "quantities": [{"quantity": "the reaction's energy, in eV", "methods_and_checks": ["Plane-wave PAW DFT. rev-vdW-DF2 made the structures and vibrations, from starts that learned potentials proposed, and r²SCAN+rVV10, optB88-vdW and RPBE are single points on those structures. optB88-vdW is close kin to rev-vdW-DF2, so their agreement shows little, and RPBE has no dispersion, so it binds large fragments too weakly. A star marks what is adsorbed. Each fragment is alone in its cell on a clean face, where a film that grows is crowded and rough. Energies are electronic, with no zero-point energy unless they say so. Against 9 binding energies of H, O and small molecules on Ru, Rh and Ir, derived from measurements, the mean absolute error was 0.33 eV (29% of the mean size) in rev-vdW-DF2, 0.49 (43%) in r²SCAN+rVV10, 0.33 (29%) in optB88-vdW and 0.29 (25%) in RPBE. In rev-vdW-DF2, all of them were too strong. RPBE's error is mostly that of NH₃ and two alkanes, which it binds too weakly or not at all. In rev-vdW-DF2, 7 differences between them of over 0.2 eV (0.61 on average) were 25% off, and 100% had the right sign. So rev-vdW-DF2 missed our pass mark (0.2 eV and 25%, with differences under 50% off and 85% right in sign). Trends between faces are barely tested. No measured case had a halogen, a precursor or a large ligand, or was on Mo or a compound. In all 26 whole reactions that were checked against tabulated enthalpies (of metal halides, carbonyls and RuO₄), all four methods put the way from the gaseous precursor to the film too far uphill, by a mean 1.6 to 1.9 eV a molecule (47% to 57% of the mean size). Their spread doesn't show this error, and how it's shared among the steps is unknown."], "members": [{"member": "HfN(100)", "rev-vdW-DF2": 0.98, "r²SCAN+rVV10": 0.82, "optB88-vdW": 0.91, "RPBE": 0.75}, {"member": "HfSi(210)", "rev-vdW-DF2": 1.06, "r²SCAN+rVV10": 1.22, "optB88-vdW": 1.03, "RPBE": 0.99}], "agreement": {"margin": 0.05, "all methods but RPBE": {"on_each_member's_sign": {"agree": 2, "disagree": 0}, "on_each_pair's_order": {"agree": 1, "disagree": 0}}, "all methods": {"on_each_member's_sign": {"agree": 2, "disagree": 0}, "on_each_pair's_order": {"agree": 1, "disagree": 0}}, "r²SCAN+rVV10 against rev-vdW-DF2": {"on_each_member's_sign": {"agree": 2, "disagree": 0}, "on_each_pair's_order": {"agree": 1, "disagree": 0}, "mean_difference": 0.0, "mean_absolute_difference_as_percent_of_the_mean_size": 15.7, "mean_absolute_difference_in_changes_between_members_as_percent_of_their_mean_size": 400.0}, "optB88-vdW against rev-vdW-DF2": {"on_each_member's_sign": {"agree": 2, "disagree": 0}, "on_each_pair's_order": {"agree": 1, "disagree": 0}, "mean_difference": -0.05, "mean_absolute_difference_as_percent_of_the_mean_size": 4.9, "mean_absolute_difference_in_changes_between_members_as_percent_of_their_mean_size": 50.0}, "RPBE against rev-vdW-DF2": {"on_each_member's_sign": {"agree": 2, "disagree": 0}, "on_each_pair's_order": {"agree": 1, "disagree": 0}, "mean_difference": -0.15, "mean_absolute_difference_as_percent_of_the_mean_size": 14.7, "mean_absolute_difference_in_changes_between_members_as_percent_of_their_mean_size": 200.0}}}, {"quantity": "the barrier, as the rise from the reactants to the highest of them, the top and the products, in eV", "methods_and_checks": ["Plane-wave PAW DFT. rev-vdW-DF2 made the structures and vibrations, from starts that learned potentials proposed, and r²SCAN+rVV10, optB88-vdW and RPBE are single points on those structures. optB88-vdW is close kin to rev-vdW-DF2, so their agreement shows little, and RPBE has no dispersion, so it binds large fragments too weakly. A star marks what is adsorbed. Each fragment is alone in its cell on a clean face, where a film that grows is crowded and rough. Energies are electronic, with no zero-point energy unless they say so. Against 15 barriers of small molecules on Ru, Rh, Ir and NiAl, derived from measurements (three are those of functionals that match molecular beams, one of them RPBE), the mean absolute error was 0.41 eV (46% of the mean size) in rev-vdW-DF2, 0.50 (55%) in r²SCAN+rVV10, 0.35 (39%) in optB88-vdW and 0.16 (18%) in RPBE. On average rev-vdW-DF2 put the 7 from the gas 0.56 eV (77%) too low, the 5 splittings on the surface 0.29 eV (31%) too low and the 3 recombinations 0.28 eV (22%) too high. In rev-vdW-DF2, 29 differences between them of over 0.2 eV (0.87 on average) were 58% off, and 86% had the right sign. So rev-vdW-DF2 missed our pass mark (0.2 eV and 25%, with differences under 50% off and 85% right in sign). RPBE met it. Trends between faces are barely tested. No measured case had a halogen, a precursor or a large ligand, or was on Mo or a silicide. In all 26 whole reactions that were checked against tabulated enthalpies (of metal halides, carbonyls and RuO₄), all four methods put the way from the gaseous precursor to the film too far uphill, by a mean 1.6 to 1.9 eV a molecule (47% to 57% of the mean size). Their spread doesn't show this error, and how it's shared among the steps is unknown."], "members": [{"member": "HfN(100)", "rev-vdW-DF2": 1.28, "r²SCAN+rVV10": 1.34, "optB88-vdW": 1.24, "RPBE": 1.25}, {"member": "HfSi(210)", "rev-vdW-DF2": 1.35, "r²SCAN+rVV10": 1.5, "optB88-vdW": 1.35, "RPBE": 1.22}], "agreement": {"margin": 0.05, "all methods but RPBE": {"on_each_member's_sign": {"agree": 2, "disagree": 0}, "on_each_pair's_order": {"agree": 1, "disagree": 0}}, "all methods": {"on_each_member's_sign": {"agree": 2, "disagree": 0}, "on_each_pair's_order": {"agree": 0, "disagree": 0, "too_close_to_tell": 1}}, "r²SCAN+rVV10 against rev-vdW-DF2": {"on_each_member's_sign": {"agree": 2, "disagree": 0}, "on_each_pair's_order": {"agree": 1, "disagree": 0}, "mean_difference": 0.105, "mean_absolute_difference_as_percent_of_the_mean_size": 8.0, "mean_absolute_difference_in_changes_between_members_as_percent_of_their_mean_size": 128.6}, "optB88-vdW against rev-vdW-DF2": {"on_each_member's_sign": {"agree": 2, "disagree": 0}, "on_each_pair's_order": {"agree": 1, "disagree": 0}, "mean_difference": -0.02, "mean_absolute_difference_as_percent_of_the_mean_size": 1.5, "mean_absolute_difference_in_changes_between_members_as_percent_of_their_mean_size": 57.1}, "RPBE against rev-vdW-DF2": {"on_each_member's_sign": {"agree": 2, "disagree": 0}, "on_each_pair's_order": {"agree": 0, "disagree": 0, "too_close_to_tell": 1}, "mean_difference": -0.08, "mean_absolute_difference_as_percent_of_the_mean_size": 6.1, "mean_absolute_difference_in_changes_between_members_as_percent_of_their_mean_size": 142.9}}}]}